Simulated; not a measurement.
{"formula": "K3Pu2HfSe6", "space_group": "C2/m", "property": "plasma frequency and Fermi velocity", "method": {"name": "r²SCAN+rVV10", "program": "The DFT code and BoltzTraP2 26.3.1", "known_error": "In our tests on 28 metals, its plasma frequencies missed the measured ones by 13% in the median and were mostly too high, most of all in the magnets Fe and FeSn, at 1.7 and 2.6 times the measured."}, "notes": ["BoltzTraP2 interpolated the bands from 504 irreducible k-points. The sums over the Fermi surface are at 300 K, without spin–orbit coupling. The plasma frequency is Drude's, unscreened. All electrons are taken to have one mean free path λ, which isn't calculated. Correlations that make electrons heavier are left out.", "In reality an actinide's 5f bands are much changed by spin–orbit coupling and by correlation, which are left out, so these figures are only a rough guide wherever those bands reach the Fermi level.", "These are the figures of the magnetic order that is given, and can change much with that order.", "The remaining notes are on the crystal's structure and ground state.", "A partly filled 5f shell has several states in r²SCAN, and a calculation can end in one that is up to 0.1 eV per atom above the lowest, with another gap and another ranking of the magnetic orders. In our tests, r²SCAN's volumes for metals with moments on plutonium ran from 6% too small to 10% too large.", "The ground state's moments on plutonium are the spins alone, without the orbital moments that spin–orbit coupling brings. The real moments on plutonium, and their order, may be quite different, and in many such metals they vanish.", "DFT can miss strong correlation in the 5f bands of plutonium, so the real states at the Fermi level may be quite different.", "r²SCAN+rVV10 can give a metal moments that are too large, or that the real one lacks, and can choose the wrong order."], "caution": "The crystal's structure or ground state is in some doubt; see the notes after the results.", "structure": {"cell": {"a": 7.209, "b": 12.603, "c": 7.905, "beta": 107.99}, "sites": [["K", "2a", 0, 0, 0], ["K", "4g", 0, 0.3276, 0], ["Pu", "4h", 0, 0.1657, 0.5], ["Hf", "2d", 0, 0.5, 0.5], ["Se", "4i", 0.2598, 0, 0.7082], ["Se", "8j", 0.2231, 0.3457, 0.7062]], "relaxed_in": "r²SCAN+rVV10", "starting_structure": "a calculated one from the Alexandria database"}, "values": {"plasma_frequency_eV": 0.62, "rms_fermi_velocity_1e5_m_per_s": 0.86, "resistivity_times_mean_free_path_1e-16_ohm_m2": 131, "lowest_plasma_frequency_eV": 0.28, "highest_plasma_frequency_eV": 0.86, "resistivity_times_mean_free_path_along_best_axis_1e-16_ohm_m2": 66.5, "resistivity_times_mean_free_path_along_worst_axis_1e-16_ohm_m2": 541, "spin_polarisation_of_current_percent": 100}, "ground_state": {"method": "r²SCAN+rVV10", "program": "dft", "energy_above_hull_meV_per_atom": 7, "magnetic_order": "ferromagnetic", "kind_of_order_is_decided_in_this_method": false}, "notes_on_the_results": {"notes": ["The plasma frequency is 0.86 eV along a, 0.56 along b and 0.28 normal to the ab plane, with a root mean square of 0.62.", "The resistivity times λ is 66.5 × 10⁻¹⁶ Ω m² along a, 167 along b and 541 normal to the ab plane, with a harmonic mean of 131.", "The mean plasma frequency is 0.62 eV for the majority spin and 0.00 eV for the minority spin, which add in squares. In these sums the two spins have 0.57 and 0.00 states per eV and atom. With one relaxation time, the current's spin polarisation is 100%, in favour of the majority spin.", "The remaining notes are on the crystal's structure and ground state.", "The magnetic order is undecided, since the lowest states are too close to rank with confidence."]}, "run_times": {"this_property": ["r²SCAN+rVV10 single point with band energies, 5 runs (12 atoms, 384 k-points, spin-polarised): from 3.5 min (bands at 320 k-points) to 5.0 min (bands at 185 k-points) on 16 vCPUs (Intel Xeon), summing to 21 min.", "BoltzTraP2, band interpolation and Boltzmann transport, 3 runs (12 atoms): from 2 s (9 bands, 75 irreducible k-points) to 6 s (11 bands, 504 irreducible k-points) on 4 vCPUs (AMD EPYC), summing to 10 s.", "Together these used 5.7 vCPU-hours."]}}